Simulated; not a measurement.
{"formula": "Cs3Na2VF9", "space_group": "C2/m", "property": "magnetic ground state among collinear orders", "method": {"name": "r²SCAN+U (U = 1 eV on V)", "program": "dft", "known_error": "On oxides and halides with a U in our tests, it told rightly whether a magnet has a net moment or is an antiferromagnet in 158 of 184, missed measured ordered moments by 0.3 μB on average, and gave an order to 10 of 11 that really have none. Its competing phases and elements may have used any of our builds. Put on one zero, their energies agreed within 0.13 meV per atom in nine of ten, but about one magnetic run in fifty ended in another state."}, "notes": ["The moments are spins alone, and a site's is that within a sphere whose radius is about 0.4 of its atom's shortest bond.", "In our tests on five chlorides and bromides, the gap in r²SCAN with a U was up to 1.5 eV too narrow. We have tested no fluoride, whose gap may be several eV too narrow.", "A U can give moments to a compound with one d electron that really has none, as it does the metal SrVO₃, and VO₂, whose ions really pair.", "With a U, an order of the d orbitals can distort a crystal far more than it really does."], "caution": "Some of these results are doubtful; see the notes after them.", "values": {"magnetic_order": "ferromagnetic", "kind_of_order_is_decided_in_this_method": false, "net_moment_μB_per_formula_unit": 1.0, "magnetisation_T": 0.044, "site_moments_μB": {"V": 0.79}}, "structure": {"cell": {"a": 10.883, "b": 6.31, "c": 7.71, "beta": 90.04}, "sites": [["Cs", "2a", 0, 0, 0], ["Cs", "4i", 0.3328, 0, 0.2953], ["Na", "4i", 0.3322, 0, 0.8436], ["V", "2c", 0, 0, 0.5], ["F", "2b", 0, 0.5, 0], ["F", "4e", 0.25, 0.25, 0], ["F", "4i", 0.1423, 0, 0.6376], ["F", "8j", 0.0688, 0.211, 0.3652]], "relaxed_in": "r²SCAN+U (U = 1 eV on V)", "starting_structure": "a calculated one from the Alexandria database"}, "ground_state": {"method": "r²SCAN+U", "program": "dft", "energy_above_hull_meV_per_atom": 28}, "notes_on_the_results": {"notes": ["The lowest orders that were compared lie within 1 meV per magnetic atom of each other, so in this method the crystal would order only below about 10 K, if at all, unless other pairs of spins couple more strongly.", "The crystal's structure is within 0.1 Å of space group P-3m1.", "The crystal's relaxation began in space group P-3m1 with 15 atoms in the primitive cell, and didn't keep that symmetry.", "The magnetic order is undecided, since the lowest states are too close to rank with confidence. One of them has opposed spins and no net moment, and the values are for another.", "This is the lowest state found from seven collinear starts. With the full k-points, and relaxed only where that promised a gain, the best other state, in which the share of V–V pairs that are opposed is none at 6.29 Å and all at 7.71 Å, lies within 0.1 meV per V of it.", "The electrons with a U may settle in several states, and this is the lowest that a search found in this cell. The orbitals with a U have less symmetry than the starting structure, and the atoms were free to follow."]}}